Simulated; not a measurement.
{"formula": "La3Fe4Si4", "space_group": "I-43m", "property": "orbital make-up of the electronic states", "method": {"name": "r²SCAN, with Löwdin's projections of the states", "program": "our DFT code", "known_error": "In our tests on 61 crystals, our DFT code and VASP agreed within 0.05 eV on a centre and 1 point on a share nine times in ten, but another choice of orbitals often changes a share by 10 to 60% of itself, and typically moves a centre by 0.1 eV, or by 0.3 for an early metal's d and 0.7 for a metal's p."}, "notes": ["Our DFT code projects the states on free atoms' orbitals, made orthogonal by Löwdin's method, and our own script averages over energy, so counts and shares are approximate.", "A shell's centre is the mean energy of the middle 80% of its filled states, over all its element's atoms, and its marks are the means around their 10% and 90% points. Its count includes its share of the bonds, so a formally empty shell has one too.", "Energies are from the Fermi level, and states are counted down to −12 eV, or −17 for La 5d and Si 3p. A shell may have gaps between its marks, so its centre is a mean and needn't be a level. Weight in a distant band can pull a mark far out, and the centre too.", "Densities of states are of both spins, and are converged to about 5%, except beside narrow peaks and in dips. Those at the Fermi level are averaged over about 0.1 eV, so beside a steep edge they take in its tail.", "The rest of the states lies in shells that aren't named, such as most elements' outer s, or in no orbital, as between the atoms. Most metals' empty p shells aren't projected on, so their neighbours' counts and shares take in part of that weight.", "The d shell of La is wide enough to take in part of the neighbours' states, so its weight in the filled states and at the Fermi level can be too high.", "The f shell of La is empty in the free atom, so its count is mixed in from other states, and its weight in the filled states and at the Fermi level depends much on the projection.", "The remaining notes are on the crystal's structure and ground state.", "r²SCAN puts the magnetic metals Cr, Fe and Co too low in energy beside many of their compounds, so one that has been made can seem unstable, most of all where that element is among its competing phases.", "r²SCAN can give a metal moments that are too large, or that the real one lacks, and can choose the wrong order."], "structure": {"cell": {"a": 7.464}, "sites": [["La", "6b", 0, 0.5, 0.5], ["Fe", "8c", 0.1266, 0.1266, 0.1266], ["Si", "8c", 0.3096, 0.3096, 0.3096]], "relaxed_in": "r²SCAN", "starting_structure": "a calculated one from the Alexandria database"}, "values": {"filled_shells": {"La 5d": {"electrons_per_atom": 2.3, "centre_eV": -2.73, "lower_mark_eV": -7.4, "upper_mark_eV": -0.4}, "La 4f": {"electrons_per_atom": 0.2, "centre_eV": -1.65, "lower_mark_eV": -4.5, "upper_mark_eV": -0.2}, "Fe 3d": {"electrons_per_atom": 6.8, "centre_eV": -2.46, "lower_mark_eV": -4.1, "upper_mark_eV": -0.5}, "Si 3p": {"electrons_per_atom": 3.0, "centre_eV": -2.74, "lower_mark_eV": -4.7, "upper_mark_eV": -0.9}}, "states_at_the_fermi_level_per_eV_per_atom": 0.93, "mean_states_per_eV_per_atom_in_ranges_from_the_fermi_level": {"−1.5 to 0 eV": 0.85, "−0.3 to 0 eV": 1.03, "0 to 0.3 eV": 0.42, "0 to 1.5 eV": 0.68}, "shares_at_the_fermi_level_percent": {"Fe 3d": 67, "La 5d": 14, "Si 3p": 9, "La 4f": 4, "the rest": 7}, "states_at_the_fermi_level_per_eV_per_atom_of_its_element": {"La 5d": 0.46, "La 4f": 0.13, "Fe 3d": 1.71, "Si 3p": 0.23}}, "ground_state": {"method": "r²SCAN", "program": "our DFT code", "energy_above_hull_meV_per_atom": 109, "magnetic_order": "antiferromagnetic"}, "notes_on_the_results": {"notes": ["Within 1.5 eV of the Fermi level the density of states, per eV and atom and averaged over about 0.1 eV, is highest (1.12) at −1.25 eV. Within 1.5 eV of the Fermi level it is lowest (0.28) at +0.20 eV."]}, "run_times": {"this_property": ["Our DFT code, r²SCAN single point with density of states (22 atoms, 5×5×5 k-mesh, 9×9×9 k-mesh for the density of states, spin-polarised): 51 s on 16 vCPUs (AMD EPYC)."]}}